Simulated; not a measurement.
{"material": "YAu on ZnO(10-10)", "family": "contacts to zinc oxide and gallium oxide", "design": {"semiconductor": "ZnO", "face": "(10-10)", "contact": "YAu"}, "name": "YAu on ZnO(10-10)", "semiconductor": "ZnO", "semiconductor_face": "(10-10)", "contact": "YAu", "contact_structure": "relaxed from COD 1510318", "contact_space_group": "Pm-3m", "spin": "none, so any magnetic order is left out", "terminating_element": null, "segregated_element": null, "method": "Periodic cells of alternating semiconductor and contact, each with two interfaces and its own orientation of the contact, which takes the strain. The learned potential PET-MAD chose each cell's endings and arrangement. Our DFT code then relaxed all but the semiconductor's middle in r²SCAN (PAW, 480 eV). A barrier joins r²SCAN's Fermi level to the bulk's HSE06 band edges through the electrostatic potential in that middle, with spin–orbit coupling in the valence edge. It and the interface energy are means of the cell's two interfaces. The interface energy is against the bulk semiconductor and the strained contact, whose strain energy is the learned potential's, at the chemical potentials given, which are in the middle of any range that is left free, and against the pure element for any added atoms. That with no reservoir has each cell at the potentials that favour it least, of those that the two crystals allow. A relaxation has settled once its forces are under 0.12 eV/Å and the next step promises under 0.03 eV, or once they are under 0.35 eV/Å and two steps have gained under 0.03 eV.", "check_against_measurements": {"summary": "This method failed its comparison with measurements on such contacts. Against published electron barriers of 28 contacts on ZnO and β-Ga₂O₃, it was 0.57 eV off (root mean square), and 0.28 eV too low on average. The difference between two contacts was 0.75 eV off, which is worse than the 0.25 eV of predicting none, as it makes barriers vary with the metal far more than measured ones do. Compounds and interface energies are unchecked. That comparison came before the search was made to favour stoichiometric faces, and a rerun of most of its cases was still worse than predicting none. The calculated gaps of ZnO and β-Ga₂O₃ are only 2.50 and 4.19 eV, against a measured 3.35 (as quoted in Allen's thesis, University of Canterbury, 2008) and 4.88 (as quoted by Mock et al., Physical Review B 96, 245205, 2017), so hole barriers are probably too low. So these values are this method's, and aren't known to be a real contact's.", "properties": {}}, "notes": ["every interface is clean and at 0 K; the search lets the outer 3 to 4 Å of each crystal mix, which for a reactive metal can take up most or all of the contact, as that may be only 11 Å thick", "the search is short and can miss the lowest arrangement, and the barriers have no image lowering or band bending", "the k-mesh is shifted to leave out the zone's centre, so states at a band's very edge aren't sampled; a negative barrier means that the Fermi level lies in the band, and its size is rough", "VASP supplied the band edges' small steps from the k-mesh to the true extrema, and the spin–orbit shift", "in choosing the cells, any more or less O than a stoichiometric face has was priced at whichever end of the semiconductor's range of chemical potentials favours it least"], "caution": "Some of these results are doubtful; see the notes after them.", "electron_barrier_eV": -0.27, "hole_barrier_eV": 2.77, "hse06_band_gap_eV": 2.5, "interface_energy_J_per_m2": -3.77, "interface_energy_with_no_reservoir_J_per_m2": -1.11, "values_are": "means over the cells", "cells_without_a_result": 0, "barrier_standard_error_eV": 0.27, "barrier_standard_error_is": "from the 0.27 eV by which such a contact's cells usually scatter", "chemical_potentials_against_the_elements_eV": {"Zn": -1.64, "O": -1.64, "Y": -0.94, "Au": -0.94}, "cells": [{"contact_face": "(100)", "contact_strains_percent": [3.1, -4.2], "area_angstrom2": 50.8, "formula": "Au16O48Y20Zn40", "electron_barrier_eV": -0.27, "hole_barrier_eV": 2.77, "interface_energy_J_per_m2": -3.77, "k_mesh": [6, 4, 1], "largest_force_eV_per_angstrom": 0.055, "relaxation_settled": true, "thickest_mixed_layer_angstrom": 1.6, "contact_atoms": 36, "contact_atoms_over_3.6_angstrom_from_the_semiconductors": 21, "structure_from_the_learned_potential": {"lattice_angstrom": [[0.0, 5.226, 0.0], [-9.716, 0.0, 0.0], [2.718, 0.361, 37.2]], "species": ["Au", "Au", "Au", "Au", "Y", "Y", "O", "Y", "O", "O", "Y", "O", "O", "Zn", "O", "Zn", "O", "Zn", "O", "O", "Zn", "Zn", "O", "Zn", "Zn", "O", "Zn", "O", "Zn", "O", "Zn", "O", "Zn", "O", "Zn", "O", "Zn", "O", "Zn", "O", "Zn", "O", "Zn", "O", "Zn", "O", "Zn", "O", "Zn", "O", "Zn", "O", "Zn", "O", "Zn", "O", "Zn", "O", "Zn", "O", "Zn", "O", "Zn", "O", "Zn", "O", "Zn", "O", "Zn", "O", "Zn", "O", "Zn", "Zn", "Zn", "O", "O", "O", "O", "Zn", "Zn", "O", "Zn", "O", "Zn", "Zn", "O", "O", "O", "Zn", "O", "O", "Y", "Zn", "O", "Y", "O", "O", "Y", "Y", "Au", "Au", "Au", "Au", "Y", "Y", "Y", "Y", "Au", "Au", "Au", "Au", "Y", "Y", "Y", "Y", "Au", "Au", "Au", "Au", "Y", "Y", "Y", "Y"], "cartesian_positions_angstrom": [[-0.13, 4.445, -12.73], [-2.604, 2.261, -12.539], [-5.012, 4.383, -12.3], [-7.558, 2.725, -11.988], [-7.613, 0.179, -10.674], [-2.191, 5.093, -10.562], [-2.093, 3.074, -9.932], [-0.106, 2.601, -9.619], [-9.735, 0.363, -9.561], [-6.32, 0.862, -9.234], [-4.668, 2.37, -9.217], [-3.523, 0.574, -9.155], [-6.328, 3.228, -7.603], [-6.437, 5.192, -7.5], [-9.688, 3.178, -7.541], [-9.71, 5.183, -7.482], [-3.413, 3.146, -7.432], [-3.291, 5.111, -7.347], [-8.092, 0.607, -6.606], [-1.612, 0.58, -6.587], [-7.973, 2.604, -6.629], [-1.706, 2.575, -6.6], [-4.892, 0.63, -6.471], [-4.943, 2.589, -6.327], [-4.862, 0.021, -4.603], [-4.861, 3.289, -4.573], [-1.613, -0.011, -4.655], [-1.622, 3.227, -4.74], [-8.097, 0.001, -4.68], [-8.084, 3.233, -4.755], [-6.478, 2.62, -3.74], [-6.478, 0.64, -3.74], [-3.239, 2.62, -3.74], [-3.239, 0.64, -3.74], [0.0, 2.62, -3.74], [0.0, 0.64, -3.74], [-3.239, 0.008, -1.87], [-3.239, 3.253, -1.87], [0.0, 0.008, -1.87], [0.0, 3.253, -1.87], [-6.478, 0.008, -1.87], [-6.478, 3.253, -1.87], [-4.858, 2.62, -0.935], [-4.858, 0.64, -0.935], [-1.619, 2.62, -0.935], [-1.619, 0.64, -0.935], [-8.097, 2.62, -0.935], [-8.097, 0.64, -0.935], [-1.619, 0.008, 0.935], [-1.619, 3.253, 0.935], [-8.097, 0.008, 0.935], [-8.097, 3.253, 0.935], [-4.858, 0.008, 0.935], [-4.858, 3.253, 0.935], [-3.239, 2.62, 1.87], [-3.239, 0.64, 1.87], [0.0, 2.62, 1.87], [0.0, 0.64, 1.87], [-6.478, 2.62, 1.87], [-6.478, 0.64, 1.87], [0.0, 0.008, 3.74], [0.0, 3.253, 3.74], [-6.478, 0.008, 3.74], [-6.478, 3.253, 3.74], [-3.239, 0.008, 3.74], [-3.239, 3.253, 3.74], [-1.627, 2.613, 4.636], [-1.63, 0.637, 4.667], [-8.094, 2.613, 4.648], [-8.093, 0.634, 4.677], [-4.852, 2.62, 4.654], [-4.855, 0.637, 4.71], [-1.711, 5.198, 6.49], [-8.078, 5.19, 6.505], [-4.821, 5.241, 6.561], [-4.806, 3.262, 6.54], [-1.658, 3.227, 6.529], [-8.076, 3.207, 6.573], [-0.038, 0.54, 7.338], [-0.032, 2.581, 7.356], [-6.408, 2.607, 7.424], [-6.484, 0.63, 7.479], [-3.232, 2.637, 7.54], [-3.221, 0.645, 7.602], [-0.218, 0.397, 9.212], [-6.456, 5.221, 9.297], [-6.248, 3.235, 9.303], [-0.182, 2.515, 9.333], [-3.187, 3.309, 9.41], [-3.248, 0.061, 9.468], [-8.3, 5.082, 10.166], [-4.903, 0.701, 10.318], [-8.06, 2.784, 10.452], [-4.772, 2.883, 10.575], [-1.522, 0.412, 10.718], [-1.776, 2.701, 10.96], [-9.645, 3.273, 11.938], [-7.432, 1.389, 12.076], [-9.28, 0.144, 12.249], [-5.476, 0.677, 12.409], [-4.263, 3.183, 13.231], [-2.283, 5.062, 14.108], [0.168, 2.429, 14.431], [-7.222, 4.562, 14.518], [-7.049, 2.062, 15.904], [-4.632, 4.811, 15.92], [-2.455, 2.349, 15.578], [-9.726, 5.022, 15.992], [-7.178, 4.536, 17.652], [-4.697, 2.316, 17.735], [-2.308, 4.491, 17.818], [-9.571, 2.412, 17.699], [-7.178, 2.132, 19.564], [-4.78, 4.847, 19.427], [-2.269, 2.037, 19.509], [-9.544, 4.864, 19.483], [-7.173, 4.626, 21.289], [-4.697, 2.4, 21.258], [-2.294, 4.518, 21.147], [-9.598, 2.488, 21.372], [-7.049, 2.246, 23.23], [-4.628, 4.977, 22.892], [-2.445, 2.298, 23.419], [-9.698, 5.101, 23.006]]}, "structure_relaxed_in_r2scan": {"lattice_angstrom": [[0.0, 5.226, 0.0], [-9.716, 0.0, 0.0], [2.683, 0.35, 37.177]], "species": ["Au", "Au", "Au", "Au", "Y", "Y", "O", "Y", "O", "O", "Y", "O", "O", "Zn", "O", "Zn", "O", "Zn", "O", "O", "Zn", "Zn", "O", "Zn", "Zn", "O", "Zn", "O", "Zn", "O", "Zn", "O", "Zn", "O", "Zn", "O", "Zn", "O", "Zn", "O", "Zn", "O", "Zn", "O", "Zn", "O", "Zn", "O", "Zn", "O", "Zn", "O", "Zn", "O", "Zn", "O", "Zn", "O", "Zn", "O", "Zn", "O", "Zn", "O", "Zn", "O", "Zn", "O", "Zn", "O", "Zn", "O", "Zn", "Zn", "Zn", "O", "O", "O", "O", "Zn", "Zn", "O", "Zn", "O", "Zn", "Zn", "O", "O", "O", "Zn", "O", "O", "Y", "Zn", "O", "Y", "O", "O", "Y", "Y", "Au", "Au", "Au", "Au", "Y", "Y", "Y", "Y", "Au", "Au", "Au", "Au", "Y", "Y", "Y", "Y", "Au", "Au", "Au", "Au", "Y", "Y", "Y", "Y"], "cartesian_positions_angstrom": [[-0.125, 4.454, -12.725], [-2.557, 2.261, -12.575], [-5.019, 4.468, -12.315], [-7.545, 2.745, -11.973], [-7.615, 0.186, -10.662], [-2.214, 5.104, -10.604], [-2.142, 3.06, -9.974], [-0.149, 2.611, -9.644], [-9.764, 0.365, -9.555], [-6.316, 0.883, -9.226], [-4.648, 2.38, -9.223], [-3.529, 0.565, -9.164], [-6.322, 3.24, -7.581], [-6.431, 5.201, -7.515], [-9.696, 3.172, -7.555], [-9.709, 5.182, -7.512], [-3.403, 3.15, -7.419], [-3.289, 5.115, -7.366], [-8.098, 0.607, -6.607], [-1.606, 0.58, -6.587], [-7.974, 2.602, -6.647], [-1.696, 2.574, -6.603], [-4.885, 0.637, -6.466], [-4.939, 2.598, -6.324], [-4.862, 0.022, -4.615], [-4.861, 3.291, -4.561], [-1.612, -0.008, -4.674], [-1.622, 3.228, -4.731], [-8.097, 0.001, -4.7], [-8.084, 3.23, -4.753], [-6.478, 2.62, -3.74], [-6.478, 0.64, -3.74], [-3.239, 2.62, -3.74], [-3.239, 0.64, -3.74], [0.0, 2.62, -3.74], [0.0, 0.64, -3.74], [-3.239, 0.008, -1.87], [-3.239, 3.253, -1.87], [0.0, 0.008, -1.87], [0.0, 3.253, -1.87], [-6.478, 0.008, -1.87], [-6.478, 3.253, -1.87], [-4.858, 2.62, -0.935], [-4.858, 0.64, -0.935], [-1.619, 2.62, -0.935], [-1.619, 0.64, -0.935], [-8.097, 2.62, -0.935], [-8.097, 0.64, -0.935], [-1.619, 0.008, 0.935], [-1.619, 3.253, 0.935], [-8.097, 0.008, 0.935], [-8.097, 3.253, 0.935], [-4.858, 0.008, 0.935], [-4.858, 3.253, 0.935], [-3.239, 2.62, 1.87], [-3.239, 0.64, 1.87], [0.0, 2.62, 1.87], [0.0, 0.64, 1.87], [-6.478, 2.62, 1.87], [-6.478, 0.64, 1.87], [0.0, 0.008, 3.74], [0.0, 3.253, 3.74], [-6.478, 0.008, 3.74], [-6.478, 3.253, 3.74], [-3.239, 0.008, 3.74], [-3.239, 3.253, 3.74], [-1.626, 2.612, 4.651], [-1.63, 0.637, 4.666], [-8.094, 2.612, 4.66], [-8.094, 0.634, 4.669], [-4.851, 2.62, 4.664], [-4.853, 0.636, 4.706], [-1.705, 5.199, 6.503], [-8.078, 5.189, 6.511], [-4.818, 5.239, 6.572], [-4.803, 3.26, 6.537], [-1.654, 3.227, 6.532], [-8.074, 3.208, 6.567], [-0.035, 0.548, 7.343], [-0.027, 2.59, 7.382], [-6.406, 2.607, 7.441], [-6.482, 0.63, 7.47], [-3.233, 2.632, 7.551], [-3.22, 0.642, 7.604], [-0.182, 0.41, 9.23], [-6.455, 5.23, 9.304], [-6.251, 3.245, 9.302], [-0.129, 2.526, 9.348], [-3.182, 3.312, 9.406], [-3.243, 0.064, 9.497], [-8.275, 5.113, 10.188], [-4.911, 0.724, 10.306], [-8.028, 2.806, 10.517], [-4.773, 2.885, 10.571], [-1.54, 0.429, 10.676], [-1.742, 2.715, 10.941], [-9.651, 3.292, 11.953], [-7.423, 1.396, 12.12], [-9.262, 0.165, 12.296], [-5.467, 0.686, 12.421], [-4.334, 3.232, 13.212], [-2.311, 5.049, 14.084], [0.146, 2.426, 14.435], [-7.242, 4.604, 14.531], [-7.035, 2.09, 15.852], [-4.651, 4.816, 15.97], [-2.504, 2.348, 15.522], [-9.745, 5.041, 16.015], [-7.179, 4.519, 17.645], [-4.702, 2.311, 17.723], [-2.319, 4.435, 17.83], [-9.572, 2.41, 17.686], [-7.189, 2.111, 19.541], [-4.793, 4.832, 19.433], [-2.266, 1.996, 19.499], [-9.548, 4.841, 19.464], [-7.172, 4.602, 21.262], [-4.691, 2.401, 21.255], [-2.299, 4.472, 21.118], [-9.601, 2.503, 21.354], [-7.014, 2.232, 23.229], [-4.63, 4.979, 22.877], [-2.471, 2.318, 23.458], [-9.702, 5.13, 22.964]]}}], "notes_on_the_results": {"notes": ["in cell 1 one or more of the contact's atoms have at least four O neighbours, as in their oxide, which the mixed layer's thickness can miss; the barrier is that of this reacted interface", "in cell 1 the two interfaces together hold much more O than the semiconductor's formula gives, as the search could add and remove atoms; a real contact with less O to draw on could have another barrier", "at electron barriers under 0.37 eV the Fermi level is inside r²SCAN's own conduction band, whose electrons may hold the barrier up", "in its cell the two crystals have mixed, so the interface isn't abrupt: the barrier there is that of the mixed layer found, and not of the contact's own crystal and face, and the interface energy includes the heat of that reaction, as far as this thin cell and short search let it go", "the search could add or remove atoms at the chemical potentials given, as if from a reservoir, and the interface energy includes what that gained; had the two crystals been their only source, with pure elements left over, the same cells would give −1.11 J/m², or less if those elements reacted in turn"]}, "run_times": ["structure search with the learned potential PET-MAD (124 atoms): 548 s on 16 vCPUs (AMD EPYC).", "r²SCAN relaxation in our DFT code (124 atoms): 115 s on 16 vCPUs (AMD EPYC).", "r²SCAN single point in our DFT code (124 atoms): 435 s on 16 vCPUs (AMD EPYC)."]}